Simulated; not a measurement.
{"formula": "Ba2SnS4", "space_group": "Ama2", "property": "relaxed structure and formation energy", "method": {"name": "r²SCAN+rVV10", "program": "dft"}, "notes": ["A learned potential took the relaxation's first steps, and DFT finished it. No distortion of lower symmetry was looked for, except any that an order of spins or orbitals brings, so the crystal may be unstable against one.", "The values with spin–orbit coupling rest on a further run, with no atom moved. All the others leave it out.", "The hull is built from a list of measured and predicted phases of these elements, in the same method. Most of those were relaxed by a learned potential and then loosely by DFT, which in a few left the potential's cell as it was.", "A label such as Ba1 counts that element's sites, in the structure's order.", "The formation energy is relative to bcc Ba, grey Sn and orthorhombic S₈.", "The gap in r²SCAN+rVV10 is typically 20 to 30% too narrow, by our tests."], "structure": {"cell": {"a": 10.34, "b": 10.694, "c": 7.582}, "sites": [["Ba", "4a", 0, 0, 0], ["Ba", "4b", 0.25, 0.1885, 0.4589], ["Sn", "4b", 0.25, 0.2795, 0.9715], ["S", "4b", 0.25, 0.0791, 0.8226], ["S", "4b", 0.25, 0.4335, 0.7413], ["S", "8c", 0.0591, 0.2819, 0.1529]], "relaxed_in": "r²SCAN+rVV10", "before_relaxation": {"source": "a calculated one from the Open Quantum Materials Database", "space_group": "Ama2", "cell": {"a": 10.444, "b": 10.908, "c": 7.653}, "sites": [["Ba", "4a", 0, 0, 0], ["Ba", "4b", 0.25, 0.1854, 0.4545], ["Sn", "4b", 0.25, 0.2774, 0.9671], ["S", "4b", 0.25, 0.0783, 0.8197], ["S", "4b", 0.25, 0.4312, 0.7376], ["S", "8c", 0.0602, 0.2776, 0.1505]]}}, "values": {"formation_energy_eV_per_atom": -1.694, "energy_above_hull_meV_per_atom": 13, "cohesive_energy_eV_per_atom": 4.58, "band_gap_eV": 2.96, "gap_is_direct": true, "least_direct_gap_eV": 2.96, "density_g_per_cm3": 4.13, "volume_Å3_per_atom": 29.94, "magnetic_order": "none", "formation_energy_with_spin_orbit_eV_per_atom": -1.692, "band_gap_with_spin_orbit_eV": 2.94, "least_direct_gap_with_spin_orbit_eV": 2.94, "dimensions_of_bonding": 3, "is_polar": true, "nearest_neighbours_Å": {"Sn–S": 2.4, "Ba–S": 3.0}, "neighbours": {"Ba1": "8 S at 3.03 to 3.57 Å [BaS₈ triangular dodecahedron]", "Ba2": "7 S at 3.00 to 3.53 Å", "Sn": "4 S (1 at 2.40, 2 at 2.41 and 1 at 2.42 Å) [SnS₄ tetrahedron, angles 106 to 114°]", "S1": "1 Sn at 2.42 Å and 3 Ba (1 at 3.00 and 2 at 3.03 Å)", "S2": "1 Sn at 2.40 Å and 4 Ba (1 at 3.19, 2 at 3.25 and 1 at 3.38 Å)", "S3": "1 Sn at 2.41 Å and 4 Ba at 3.20 to 3.57 Å"}, "shortest_distances_of_other_pairs_Å": {"Ba–Sn": 3.82}, "lowest_mixture_of_other_formulas": [{"formula": "Ba7Sn3S13", "space_group": "Pnma", "share_of_atoms": 0.821, "formation_energy_eV_per_atom": -1.775, "structure_is_from": "the Materials Project"}, {"formula": "BaSnS3", "space_group": "Pnma", "share_of_atoms": 0.179, "formation_energy_eV_per_atom": -1.373, "structure_is_from": "the Materials Project"}], "energy_above_that_mixture_meV_per_atom": 9}, "measured": ["Measured on Ba2SnS4 (α, monoclinic, P21/c): density 4.24 g/cm³ (calculated from lattice parameters, X-ray).", "Measured on Ba2SnS4 (α, monoclinic, P21/c): density 4.24 g/cm³ (X-ray diffraction).", "Measured on Ba2SnS4 (α, monoclinic, P21/c): density 4.09 g/cm³ (directly measured density).", "Measured on Ba2SnS4 (Pna21): volume 29.54 Å³/atom (diffraction)."], "notes_on_the_results": {"notes": ["Through its 8 S, Ba1 shares faces with 2 Ba, edges with 6 Ba and 2 Sn, and corners with 4 Ba and 4 Sn. Through its 7 S, Ba2 shares faces with 2 Ba, edges with 4 Ba and 2 Sn, and corners with 6 Ba and 3 Sn. Through its 4 S, Sn shares edges with 4 Ba, and corners with 7 Ba.", "The crystal lies 13 meV per atom above another structure of this formula, one from the Materials Project in space group P2_1/c. That structure has a formation energy of −1.707 eV per atom and 28.7 Å³ per atom, and is listed with 28 atoms in its primitive cell. On its own mesh of k-points, that structure's gap is 2.4 eV in r²SCAN+rVV10. The Materials Project or the COD lists a sample in that space group.", "The relaxed crystal is itself among the listed phases, one built by analogy with a form of Sr₂SnS₄.", "No moments survive from a start with parallel spins.", "The band gap is direct, at Γ."], "on_the_method": {"known_error": "On compounds with a large volume per atom in our tests, it missed measured formation enthalpies by 0.06 eV per atom and volumes by 1.7% on average. Its competing phases and elements may have used any of our builds. Put on one zero, their energies agreed within 0.13 meV per atom in nine of ten, but about one magnetic run in fifty ended in another state."}}, "run_times": {"relaxation_and_ground_state": ["The learned potential PET-MAD, first guess at the structure, which DFT may not use (14 atoms): 12 s on 4 vCPUs (AMD EPYC).", "r²SCAN+rVV10 single point, 3 runs (14 atoms): from 10 s (18 k-points) to 22 s (96 k-points) on 4 vCPUs (AMD EPYC), summing to 50 s.", "r²SCAN+rVV10 relaxation (14 atoms, 32 k-points, 5 steps): 11 s on 16 vCPUs (AMD EPYC).", "r²SCAN+rVV10 single point with band energies (14 atoms, 32 k-points, bands at 54 k-points): 12 s on 16 vCPUs (AMD EPYC).", "r²SCAN+rVV10 single point with band energies (14 atoms, 32 k-points, bands at 4 k-points): 12 s on 4 vCPUs (AMD EPYC).", "r²SCAN+rVV10+SOC single point with band energies (14 atoms, 18 k-points, bands at 10 k-points): 18 s on 16 vCPUs (AMD EPYC).", "Together these used 16 vCPU-minutes."]}}